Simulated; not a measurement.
{"formula": "Ba4SrIr", "space_group": "C2/m", "property": "Bader charges", "method": {"name": "r²SCAN, with Bader's analysis of the density", "program": "our DFT code", "known_error": "In our tests on over 100 crystals, our DFT code's and VASP's mean charges of an element differed by 0.01 e in the median, and by about 0.3 e at most, in perchlorates, where our DFT code's match a calculation with all the electrons."}, "notes": ["Sites are numbered by element in the order of the structure's list, and are given only where an element's atoms differ by 0.05 e or more.", "A Bader charge is not an oxidation state: in a salt it's usually smaller, and in an alloy it also counts how the atoms share the space.", "Our own script averages the atoms' charges, and gives any maximum of the density on a bond between two like atoms of a non-metal or metalloid to those atoms.", "Electrons between the atoms, as in an electride, count as an atom's unless the density has a maximum there.", "The values leave out spin–orbit coupling.", "The remaining notes are on the crystal's structure and ground state.", "r²SCAN can give a metal moments that are too large, or that the real one lacks, and can choose the wrong order."], "caution": "The crystal's structure or ground state is in some doubt; see the notes after the results.", "values": {"mean_charges_e": {"Ba": 0.65, "Sr": -0.74, "Ir": -1.84}, "charges_of_unlike_sites_e": {"Ba1": 0.73, "Ba2": 0.53, "Ba3": 0.66}, "mean_basin_volumes_Å3": {"Ba": 47.5, "Sr": 83.7, "Ir": 39.2}}, "structure": {"cell": {"a": 20.747, "b": 8.613, "c": 7.267, "beta": 105.47}, "sites": [["Ba", "4g", 0, 0.2291, 0], ["Ba", "4i", 0.1812, 0, 0.2304], ["Ba", "8j", 0.1035, 0.2435, 0.6053], ["Sr", "4i", 0.3025, 0, 0.8247], ["Ir", "4i", 0.0309, 0, 0.3603]], "relaxed_in": "r²SCAN", "starting_structure": "a calculated one from the Alexandria database"}, "ground_state": {"method": "r²SCAN", "program": "our DFT code", "energy_above_hull_meV_per_atom": 77, "magnetic_order": "ferromagnetic", "kind_of_order_is_decided_in_this_method": false}, "notes_on_the_results": {"notes": ["The remaining notes are on the crystal's structure and ground state.", "The magnetic order is undecided, since a rougher run with opposed spins, which are slight within the atomic spheres, ended near or below parallel spins and wasn't followed up."]}, "run_times": {"this_property": ["Our DFT code, r²SCAN single point with Bader charges (12 atoms, 147 k-points, spin-polarised): 17 min on 16 vCPUs (Intel Xeon)."]}}